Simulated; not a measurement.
{"series": "AlN with 12 X on cation sites and 6 Ta on cation sites, in a cell of 48 formula units, stress-free", "what_changes": "the element X", "about": "These values are gathered from the members' own records, and the series may have further members that aren't given here. A pair of members is compared in the methods that have both. The methods disagree on it if two put it in opposite orders, each by more than any stated margin, and it's otherwise too close to tell if one is within that margin. Signs are counted likewise. A percentage is null where the mean size is within the margin. Agreement between methods doesn't show that they're right.", "quantities": [{"quantity": "the rock salt phase's energy over the wurtzite phase's, in meV per formula unit", "methods_and_checks": ["DFT, from structures that the learned potential PET-MAD proposed. Each semilocal functional has its own relaxations, and any other method is a single point on those of r²SCAN+rVV10. Rock salt's cations are always quasi-random. The nearest checks against measurements follow, for r²SCAN+rVV10. The dopant's share past which rock salt is lower than wurtzite, against where it first appears in films: 33% off on 4 values (mark 25%). This missed our marks. It's 49% against 35 to 40% in AlScN, 37% against 58% in ZnMgO, and 19% against 30% in AlCrN."], "members": [{"member": "Mg", "r²SCAN+rVV10": 97.7, "r²SCAN": 142.6, "PBEsol": 30.5, "LDA": 8.8, "HSE06": 103.2}, {"member": "Ca", "note": "Its own record lists a doubt. In r²SCAN, the rock salt phase distorted past our own limit of 0.40 Å rms.", "r²SCAN+rVV10": 179.1, "PBEsol": 124.8, "LDA": 107.4, "HSE06": 193.2}, {"member": "Zn", "r²SCAN+rVV10": 305.1, "r²SCAN": 352.3, "PBEsol": 238.8, "LDA": 232.0, "HSE06": 310.7}], "agreement": {"margin": 2.0, "all methods": {"on_each_member's_sign": {"agree": 3, "disagree": 0}, "on_each_pair's_order": {"agree": 3, "disagree": 0}}, "PBEsol against r²SCAN+rVV10": {"on_each_member's_sign": {"agree": 3, "disagree": 0}, "on_each_pair's_order": {"agree": 3, "disagree": 0}, "mean_difference": -62.6, "mean_absolute_difference_as_percent_of_the_mean_size": 32.3, "mean_absolute_difference_in_changes_between_members_as_percent_of_their_mean_size": 6.2}, "LDA against r²SCAN+rVV10": {"on_each_member's_sign": {"agree": 3, "disagree": 0}, "on_each_pair's_order": {"agree": 3, "disagree": 0}, "mean_difference": -77.9, "mean_absolute_difference_as_percent_of_the_mean_size": 40.2, "mean_absolute_difference_in_changes_between_members_as_percent_of_their_mean_size": 8.3}, "HSE06 against r²SCAN+rVV10": {"on_each_member's_sign": {"agree": 3, "disagree": 0}, "on_each_pair's_order": {"agree": 3, "disagree": 0}, "mean_difference": 8.4, "mean_absolute_difference_as_percent_of_the_mean_size": 4.3, "mean_absolute_difference_in_changes_between_members_as_percent_of_their_mean_size": 4.1}, "r²SCAN against r²SCAN+rVV10": {"on_each_member's_sign": {"agree": 2, "disagree": 0}, "on_each_pair's_order": {"agree": 1, "disagree": 0}, "mean_difference": 46.0, "mean_absolute_difference_as_percent_of_the_mean_size": 22.9, "mean_absolute_difference_in_changes_between_members_as_percent_of_their_mean_size": 1.1}}}, {"quantity": "the wurtzite phase's gap, in eV", "methods_and_checks": ["DFT, from structures that the learned potential PET-MAD proposed. Each semilocal functional has its own relaxations, and any other method is a single point on those of r²SCAN+rVV10. The gap counts a defect's level. The nearest checks against measurements follow. The HSE06 gap, against AlScN, AlBN, AlYN and ZnMgO films: 12% off on 13 values (mark 10%); the changes are 39% off; 7 of 8 go the right way. This missed our marks."], "members": [{"member": "Mg", "r²SCAN+rVV10": 1.91, "r²SCAN": 1.92, "PBEsol": 1.62, "LDA": 1.59, "HSE06": 2.75}, {"member": "Ca", "r²SCAN+rVV10": 2.05, "r²SCAN": 2.06, "PBEsol": 1.75, "LDA": 1.72, "HSE06": 2.88}, {"member": "Zn", "r²SCAN+rVV10": 1.44, "r²SCAN": 1.46, "PBEsol": 1.19, "LDA": 1.14, "HSE06": 2.3}], "agreement": {"margin": 0.03, "all methods": {"on_each_member's_sign": {"agree": 3, "disagree": 0}, "on_each_pair's_order": {"agree": 3, "disagree": 0}}, "r²SCAN against r²SCAN+rVV10": {"on_each_member's_sign": {"agree": 3, "disagree": 0}, "on_each_pair's_order": {"agree": 3, "disagree": 0}, "mean_difference": 0.0133, "mean_absolute_difference_as_percent_of_the_mean_size": 0.7, "mean_absolute_difference_in_changes_between_members_as_percent_of_their_mean_size": 1.6}, "PBEsol against r²SCAN+rVV10": {"on_each_member's_sign": {"agree": 3, "disagree": 0}, "on_each_pair's_order": {"agree": 3, "disagree": 0}, "mean_difference": -0.28, "mean_absolute_difference_as_percent_of_the_mean_size": 15.6, "mean_absolute_difference_in_changes_between_members_as_percent_of_their_mean_size": 8.2}, "LDA against r²SCAN+rVV10": {"on_each_member's_sign": {"agree": 3, "disagree": 0}, "on_each_pair's_order": {"agree": 3, "disagree": 0}, "mean_difference": -0.317, "mean_absolute_difference_as_percent_of_the_mean_size": 17.6, "mean_absolute_difference_in_changes_between_members_as_percent_of_their_mean_size": 4.9}, "HSE06 against r²SCAN+rVV10": {"on_each_member's_sign": {"agree": 3, "disagree": 0}, "on_each_pair's_order": {"agree": 3, "disagree": 0}, "mean_difference": 0.843, "mean_absolute_difference_as_percent_of_the_mean_size": 46.9, "mean_absolute_difference_in_changes_between_members_as_percent_of_their_mean_size": 4.9}}}, {"quantity": "the barrier to uniform reversal by the layered hexagonal structure, in meV per formula unit", "methods_and_checks": ["DFT, from structures that the learned potential PET-MAD proposed. Each semilocal functional has its own relaxations, and any other method is a single point on those of r²SCAN+rVV10. A barrier is its top over the starting state, so it leaves out the larger climb from any lower structure on the way. Barriers have no measured values. The nearest checks against measurements follow, for r²SCAN+rVV10. The steepest slope of a uniform reversal's energy against its polarisation, in stress-free cells, against alloy films' coercive fields: 4.0 times as large on 9 values (mark 50%). This missed our marks. In clamped AlScN it's 6 times. Films switch by nuclei and moving walls. That slope's relative changes, against those of coercive fields: the changes are 39% off; 12 of 14 go the right way. This met our marks."], "members": [{"member": "Mg", "r²SCAN+rVV10": 70.1, "r²SCAN": 78.5, "PBEsol": 50.8, "LDA": 45.1, "HSE06": 70.7}, {"member": "Ca", "r²SCAN+rVV10": 163.9, "r²SCAN": 175.1, "PBEsol": 121.9, "LDA": 111.9, "HSE06": 166.3}, {"member": "Zn", "r²SCAN+rVV10": 161.6, "r²SCAN": 172.6, "PBEsol": 133.5, "LDA": 131.5, "HSE06": 159.7}], "agreement": {"margin": 2.0, "all methods": {"on_each_member's_sign": {"agree": 3, "disagree": 0}, "on_each_pair's_order": {"agree": 2, "disagree": 1}}, "r²SCAN against r²SCAN+rVV10": {"on_each_member's_sign": {"agree": 3, "disagree": 0}, "on_each_pair's_order": {"agree": 3, "disagree": 0}, "mean_difference": 10.2, "mean_absolute_difference_as_percent_of_the_mean_size": 7.7, "mean_absolute_difference_in_changes_between_members_as_percent_of_their_mean_size": 3.0}, "PBEsol against r²SCAN+rVV10": {"on_each_member's_sign": {"agree": 3, "disagree": 0}, "on_each_pair's_order": {"agree": 2, "disagree": 1}, "mean_difference": -29.8, "mean_absolute_difference_as_percent_of_the_mean_size": 22.6, "mean_absolute_difference_in_changes_between_members_as_percent_of_their_mean_size": 24.2}, "LDA against r²SCAN+rVV10": {"on_each_member's_sign": {"agree": 3, "disagree": 0}, "on_each_pair's_order": {"agree": 2, "disagree": 1}, "mean_difference": -35.7, "mean_absolute_difference_as_percent_of_the_mean_size": 27.1, "mean_absolute_difference_in_changes_between_members_as_percent_of_their_mean_size": 28.8}, "HSE06 against r²SCAN+rVV10": {"on_each_member's_sign": {"agree": 3, "disagree": 0}, "on_each_pair's_order": {"agree": 3, "disagree": 0}, "mean_difference": 0.367, "mean_absolute_difference_as_percent_of_the_mean_size": 1.2, "mean_absolute_difference_in_changes_between_members_as_percent_of_their_mean_size": 4.6}}}, {"quantity": "the barrier on the lowest free path found, in meV per formula unit", "methods_and_checks": ["DFT, from structures that the learned potential PET-MAD proposed. Each semilocal functional has its own relaxations, and any other method is a single point on those of r²SCAN+rVV10. A barrier is its top over the starting state, so it leaves out the larger climb from any lower structure on the way. On a free path the rows of atoms needn't reverse in step, so its barrier depends on the cell's size. The main method is r²SCAN+rVV10. The other methods have only the saddle that is highest in the main one. Barriers have no measured values. The nearest checks against measurements follow, for r²SCAN+rVV10. The steepest slope of a uniform reversal's energy against its polarisation, in stress-free cells, against alloy films' coercive fields: 4.0 times as large on 9 values (mark 50%). This missed our marks. In clamped AlScN it's 6 times. Films switch by nuclei and moving walls. That slope's relative changes, against those of coercive fields: the changes are 39% off; 12 of 14 go the right way. This met our marks."], "members": [{"member": "Mg", "r²SCAN+rVV10": 59.8, "r²SCAN": 68.3, "PBEsol": 41.7, "LDA": 36.0, "HSE06": 60.4}, {"member": "Ca", "r²SCAN+rVV10": 52.3, "r²SCAN": 49.3, "PBEsol": 50.3, "LDA": 53.7, "HSE06": 51.1}, {"member": "Zn", "r²SCAN+rVV10": 71.6, "r²SCAN": 67.5, "PBEsol": 69.7, "LDA": 73.2, "HSE06": 66.0}], "agreement": {"margin": 2.0, "all methods": {"on_each_member's_sign": {"agree": 3, "disagree": 0}, "on_each_pair's_order": {"agree": 1, "disagree": 1, "too_close_to_tell": 1}}, "r²SCAN against r²SCAN+rVV10": {"on_each_member's_sign": {"agree": 3, "disagree": 0}, "on_each_pair's_order": {"agree": 2, "disagree": 0, "too_close_to_tell": 1}, "mean_difference": 0.467, "mean_absolute_difference_as_percent_of_the_mean_size": 8.5, "mean_absolute_difference_in_changes_between_members_as_percent_of_their_mean_size": 65.3}, "PBEsol against r²SCAN+rVV10": {"on_each_member's_sign": {"agree": 3, "disagree": 0}, "on_each_pair's_order": {"agree": 2, "disagree": 1}, "mean_difference": -7.33, "mean_absolute_difference_as_percent_of_the_mean_size": 12.0, "mean_absolute_difference_in_changes_between_members_as_percent_of_their_mean_size": 83.9}, "LDA against r²SCAN+rVV10": {"on_each_member's_sign": {"agree": 3, "disagree": 0}, "on_each_pair's_order": {"agree": 2, "disagree": 1}, "mean_difference": -6.93, "mean_absolute_difference_as_percent_of_the_mean_size": 14.6, "mean_absolute_difference_in_changes_between_members_as_percent_of_their_mean_size": 131.6}, "HSE06 against r²SCAN+rVV10": {"on_each_member's_sign": {"agree": 3, "disagree": 0}, "on_each_pair's_order": {"agree": 3, "disagree": 0}, "mean_difference": -2.07, "mean_absolute_difference_as_percent_of_the_mean_size": 4.0, "mean_absolute_difference_in_changes_between_members_as_percent_of_their_mean_size": 32.1}}}, {"quantity": "the polarisation that reverses by the layered hexagonal structure, in μC/cm²", "methods_and_checks": ["DFT, from structures that the learned potential PET-MAD proposed. Each semilocal functional has its own relaxations, and any other method is a single point on those of r²SCAN+rVV10. The nearest checks against measurements follow, for r²SCAN+rVV10. The polarisation, against the remanent one of AlScN, AlBN, AlYN, AlGdN, GaScN and ZnMgO films: 7% off on 15 values (mark 10%); the changes are 37% off; 6 of 6 go the right way. This met our marks."], "members": [{"member": "Mg", "r²SCAN+rVV10": 122.3, "r²SCAN": 122.4, "PBEsol": 121.0, "LDA": 122.1}, {"member": "Ca", "r²SCAN+rVV10": 115.0, "r²SCAN": 115.7, "PBEsol": 113.6, "LDA": 113.9}, {"member": "Zn", "r²SCAN+rVV10": 127.4, "r²SCAN": 127.2, "PBEsol": 126.5, "LDA": 128.3}], "agreement": {"margin": 0.3, "all methods": {"on_each_member's_sign": {"agree": 3, "disagree": 0}, "on_each_pair's_order": {"agree": 3, "disagree": 0}}, "r²SCAN against r²SCAN+rVV10": {"on_each_member's_sign": {"agree": 3, "disagree": 0}, "on_each_pair's_order": {"agree": 3, "disagree": 0}, "mean_difference": 0.2, "mean_absolute_difference_as_percent_of_the_mean_size": 0.3, "mean_absolute_difference_in_changes_between_members_as_percent_of_their_mean_size": 7.3}, "PBEsol against r²SCAN+rVV10": {"on_each_member's_sign": {"agree": 3, "disagree": 0}, "on_each_pair's_order": {"agree": 3, "disagree": 0}, "mean_difference": -1.2, "mean_absolute_difference_as_percent_of_the_mean_size": 1.0, "mean_absolute_difference_in_changes_between_members_as_percent_of_their_mean_size": 4.0}, "LDA against r²SCAN+rVV10": {"on_each_member's_sign": {"agree": 3, "disagree": 0}, "on_each_pair's_order": {"agree": 3, "disagree": 0}, "mean_difference": -0.133, "mean_absolute_difference_as_percent_of_the_mean_size": 0.6, "mean_absolute_difference_in_changes_between_members_as_percent_of_their_mean_size": 16.1}}}]}